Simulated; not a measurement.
{"formula": "W2SeS3", "space_group": "Pm", "property": "point defect", "of": {"defect": "interstitial Se"}, "method": {"name": "HSE06 supercell at one k-point, with the atoms held where r²SCAN+rVV10 left them after a search in PBEsol, and corrected for its size", "program": "VASP 6.6.1, with our DFT code for the band gap and the permittivities, and pydefect 0.10.1 for the correction", "known_error": "This sort of defect wasn't checked systematically, but donors' levels deeper than 0.1 eV were 0.3 eV from measured ones on average, and anion vacancies' 0.5 eV."}, "notes": ["Charges from 0 to −2 were calculated, in a supercell of 48 atoms whose images lie 9.7 Å apart. There, at one mean-value k-point, away from Γ, VASP relaxed 14 defect structures with PBEsol, and then, with r²SCAN+rVV10, the best at each charge that the defect held. A relaxation stops, often at its first step in the second functional, once it is predicted to gain under 4 meV more in the first or 8 meV in the second, and that gain is counted. One that runs out of steps may have up to 50 meV left. The size correction (after Kumagai and Oba) uses a static permittivity of 5.7 to 13.7 by axis.", "The remaining notes are on the crystal's structure and ground state.", "The gap in r²SCAN+rVV10 is typically 20 to 30% too narrow, by our tests.", "With spin–orbit coupling a gap in r²SCAN+rVV10 is usually too narrow, so it needn't be nearer the real one than the gap without."], "caution": "Some of these results are doubtful; see the notes after them.", "values": {"host_band_gap_eV": 1.54, "stable_charges": [0], "further_charges_may_be_stable": true, "transition_levels": []}, "structure": {"cell": {"a": 5.544, "b": 3.204, "c": 7.343, "beta": 120.31}, "sites": [["W", "1a", 0, 0, 0], ["W", "1b", 0.4943, 0.5, 0.9994], ["Se", "1a", 0.8442, 0, 0.2696], ["S", "1a", 0.5032, 0, 0.758], ["S", "1b", -0.0016, 0.5, 0.7539], ["S", "1b", 0.3274, 0.5, 0.2443]], "relaxed_in": "r²SCAN+rVV10", "starting_structure": "a calculated one from the Open Quantum Materials Database"}, "ground_state": {"method": "r²SCAN+rVV10", "program": "our DFT code", "energy_above_hull_meV_per_atom": 3, "magnetic_order": "none"}, "notes_on_the_results": {"notes": ["VASP then ran HSE06 on one of the defect's structures and on the perfect cell, with the atoms held. Those are the states that were stable in r²SCAN or might become so, and the hybrid hasn't tested any other charge. The valence-band top is the perfect cell's highest level, moved by r²SCAN's step from its k-point to the true top, and the gap of 1.5 eV is HSE06's by our DFT code. These values leave out spin–orbit coupling, which narrows the ground state's gap by 0.13 eV.", "The defect is neutral at every Fermi level, with no level found in the gap. No positive state was found to be stable in the gap. No negative state was found to be stable in the gap.", "Counting from the valence-band top, the study from r²SCAN+rVV10's energies, in the same gap, has no level in the gap.", "At a charge of 0, it has 3 W at 2.49 to 2.53 Å and 1 S at 2.84 Å, and one S atom has moved 2.9 Å away from it.", "At a charge of 0, HSE06 leaves a force of 0.9 eV/Å, net of any in the perfect cell, on an atom, so that state might gain up to some tenths of an eV by relaxing.", "No run was made at a positive charge, since the search stops where PBEsol shows no level of the defect's own for more holes, so such a state isn't ruled out.", "Only its likeliest places were calculated, so a lower one may have been missed. At a charge of 0 it has pushed one S so far that it may have taken that atom's site, and left that atom as the interstitial. The two may then cost less apart. Only the nearest neighbours are listed, so longer bonds may be left out.", "The remaining notes are on the crystal's structure and ground state.", "The crystal's relaxation moved far from the starting structure."]}, "run_times": {"this_property": ["Our DFT code, r²SCAN single point, 2 runs (6 atoms): 7 s (72 k-points) and 13 s (320 k-points) on 4 vCPUs (AMD EPYC).", "Our DFT code, r²SCAN single point with band energies, 3 runs (6 atoms): from 6 s (180 k-points, bands at 4 k-points) to 18 s (72 k-points, bands at 165 k-points) on 4 vCPUs (AMD EPYC), summing to 33 s.", "Our DFT code, HSE06 single point with band energies (6 atoms, 144 k-points, bands at 3 k-points): 67 s on 16 vCPUs (AMD EPYC).", "Our DFT code, r²SCAN DFPT Γ-point phonons, permittivity and Born charges with their ground state (6 atoms, 140 k-points, further k-points of its own for the field's response): 30 s on 16 vCPUs (AMD EPYC).", "pydefect, finite-size charge corrections, 6 runs: 2 to 3 s each on 4 vCPUs (AMD EPYC), summing to 13 s.", "Its runs, timed or not, include those on the perfect crystal, and the semilocal search for the defect's structures."]}}